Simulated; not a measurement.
{"formula": "CuInS2", "space_group": "I-42d", "property": "the band gap in LAK, TASK, mTASK or HLE17, semilocal stand-ins for a hybrid", "method": {"name": "a meta-GGA made for gaps, starting from the crystal as relaxed in r²SCAN", "program": "VASP 6.6.1", "settings": {"functional": "mTASK"}, "run_in": "mTASK", "in_general": "Each meta-GGA is self-consistent on the ground state's structure and magnetic order, without spin–orbit coupling. In our tests against measured gaps, mean errors for s–p semiconductors and wide-gap insulators were: TASK +0.1 and −0.5 eV, mTASK +0.4 and +0.5, LAK −0.2 and −2.4, HLE17 −0.3 and −1.7, and r²SCAN −0.6 and −2.5. All were low for oxides with empty d shells, and TASK averaged −0.7 in oxides and fluorides. VASP gives the levels, and our own scripts find the band edges. Any check in GPAW calls Libxc through a wrapper of our own for LAK and HLE17, and makes some of its PAW files afresh."}, "structure": {"cell": {"a": 5.521, "c": 11.132}, "sites": [["Cu", "4a", 0, 0, 0], ["In", "4b", 0, 0, 0.5], ["S", "8d", 0.2217, 0.25, 0.125]], "relaxed_in": "r²SCAN", "starting_structure": "a measured one from the Crystallography Open Database"}, "values": {"band_gap_in_mTASK_in_eV": 1.1, "excess_of_the_least_direct_gap_over_the_band_gap_in_mTASK_in_eV": 0}, "notes_on_the_results": {"notes": ["Band gap in mTASK, by VASP, on the structure that r²SCAN gave: 1.10 eV, direct, at Γ.", "Band gap in r²SCAN itself, by our DFT code in the ground state: 0.36 eV, direct, at Γ."]}, "run_times": {"this_calculation": ["VASP, mTASK ground state and band-edge search (8 atoms, 147 k-points): 5.2 min on 16 vCPUs (AMD EPYC)."]}}